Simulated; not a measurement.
{"formula": "BP", "space_group": "P6_3mc", "property": "effective masses", "method": {"name": "r²SCAN without spin–orbit coupling or phonons, as the bare bands' conductivity masses, averaged over each edge's carriers at 300 K", "program": "The DFT code and BoltzTraP2 26.3.1", "known_error": "In our tests against HSE06 with spin–orbit coupling, r²SCAN's mean masses were 8% off for the electrons of 12 semiconductors and 13% off for the holes of nine, which were mostly too light."}, "notes": ["A carrier's mass is the harmonic mean over directions.", "The distance to the next band is the least at one k-point, among the states within 0.1 eV of the edge.", "The remaining notes are on the crystal's structure and ground state.", "A real form can lie above another if it is made at high pressure or temperature. DFT can also misrank two forms, as r²SCAN puts rutile above anatase, and hcp Co above bcc.", "The gap in r²SCAN is typically 20 to 30% too narrow, by our tests."], "values": {"electron_mass_mₑ": 0.34, "electron_masses_by_direction_mₑ": {"in the ab plane": 0.43, "along c": 0.25}, "electron_density_of_states_mass_mₑ": 0.56, "effective_density_of_conduction_states_at_300_K_per_cm3": 1.1e+19, "conduction_bottom_at": "K", "distance_to_the_next_conduction_band_eV": "over 5", "hole_mass_mₑ": 0.42, "hole_masses_by_direction_mₑ": {"in the ab plane": 0.38, "along c": 0.56}, "hole_density_of_states_mass_mₑ": 0.67, "effective_density_of_valence_states_at_300_K_per_cm3": 1.4e+19, "valence_top_at": "Γ", "distance_to_the_next_valence_band_eV": 0.0}, "measured": ["Measured on BP (zincblende, F-43m): electron mass 0.67 m_e (300 K)."], "structure": {"cell": {"a": 3.191, "c": 5.295}, "sites": [["B", "2b", "1/3", "2/3", 0], ["P", "2b", "1/3", "2/3", 0.3742]], "relaxed_in": "r²SCAN", "starting_structure": "a calculated one from the Materials Project"}, "ground_state": {"method": "r²SCAN", "program": "dft", "energy_above_hull_meV_per_atom": 14, "magnetic_order": "none"}, "notes_on_the_results": {"notes": ["Electrons, whose edge lies at K: 0.43 mₑ in the ab plane and 0.25 along c, with a harmonic mean of 0.34. Their density-of-states mass, with all bands and valleys, is 0.56 mₑ. At the edge's own wavevector, the next band lies 6.64 eV higher. Among the states within 0.1 eV of the edge, that vertical distance falls to about 5.90 eV.", "Two bands meet at the valence top.", "The remaining notes are on the crystal's structure and ground state.", "The crystal lies 14 meV per atom above another structure of this formula, a measured one (COD 1541726) in space group F-43m."]}, "run_times": {"this_property": ["r²SCAN single point with band energies, 5 runs (4 atoms, 245 k-points): from 3 s (bands at 105 k-points) to 6 s (bands at 320 k-points) on 4 vCPUs, summing to 24 s.", "BoltzTraP2, band interpolation and Boltzmann transport (4 atoms, 4 bands, 495 irreducible k-points): 12 s on 4 vCPUs (AMD EPYC).", "Together these used 2.4 vCPU-minutes."]}}